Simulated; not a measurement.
{"formula": "BaBAsO5", "space_group": "P3_121", "property": "band gap", "method": {"name": "HSE06, without phonons or spin–orbit coupling, but for the values that name the coupling", "program": "dft"}, "structure": {"cell": {"a": 7.32, "c": 7.122}, "sites": [["Ba", "3a", 0.3905, 0, "1/3"], ["B", "3a", 0.9037, 0, "1/3"], ["As", "3b", 0.3951, 0, "5/6"], ["O", "3b", 0.9715, 0, "5/6"], ["O", "6c", 0.1438, 0.3225, 0.023], ["O", "6c", 0.1508, 0.5845, 0.3151]], "relaxed_in": "r²SCAN", "starting_structure": "a measured one from the Crystallography Open Database"}, "values": {"band_gap_eV": 5.82, "gap_type": "direct", "valence_top_at": "Γ", "conduction_bottom_at": "Γ", "least_direct_gap_eV": 5.82, "band_gap_with_spin_orbit_eV": 5.82}, "ground_state": {"method": "r²SCAN", "program": "dft", "energy_above_hull_meV_per_atom": 0, "band_gap_eV": 4.58, "magnetic_order": "none"}, "notes_on_the_results": {"notes": ["Spin–orbit coupling doesn't change the gap in r²SCAN on this structure, and so is taken not to change HSE06's.", "The remaining notes are on the crystal's structure and ground state.", "The crystal's relaxation began in space group P3_1 with 24 atoms in the primitive cell, and ended within 0.03 Å of the higher symmetry of space group P3_121."], "on_the_method": {"known_error": "In our tests on crystals other than halides to which it gave 4 to 6 eV, HSE06 missed 14 measured band gaps by 0.4 eV on average, nearly always too narrow, and 28 edges of absorption by as much, either way."}}, "run_times": {"this_property": ["HSE06 single point with band energies (24 atoms, 18 k-points, bands at 2 k-points): 45 s on 16 vCPUs (AMD EPYC).", "r²SCAN+SOC single point with band energies (24 atoms, 4×4×4 k-mesh, with a search for the band edges): 3.8 min on 16 vCPUs (AMD EPYC).", "Together these used 73 vCPU-minutes.", "Of these, the runs added for a study of the band edges with spin–orbit coupling used 61 vCPU-minutes."]}}